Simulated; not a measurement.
{"formula": "LiNd2IrO6", "space_group": "P2_1/c", "property": "refractive index and optical absorption", "method": {"name": "r²SCAN by independent particles, moved to HSE06's gap, without excitons, local fields, phonons or spin–orbit coupling", "program": "our DFT code", "known_error": "We have no test on magnets or with 4f electrons held in the core, and in our tests on 54 other crystals with direct gaps over 1.2 eV, it missed the refractive index measured below the gap by 3% on average."}, "notes": ["Spin–orbit coupling, which is left out, may change the gap and this spectrum.", "Spin–orbit coupling, which is left out, may lower the onsets.", "The onsets share the error of HSE06's gap. In our one test on a magnet of a 4d or 5d metal HSE06's gap was about 2 eV wider than the measured one, and in 44 magnetic insulators of 3d metals it missed by 0.7 eV on average.", "The remaining notes are on the crystal's structure and ground state.", "Nd is calculated as trivalent, with its 4f electrons held in the core, so their moment and levels are left out. Its PAW file is pslibrary's, regenerated with an added f projector that was set by agreement with VASP.", "The ground state's band edges weren't searched for again with spin–orbit coupling, so its gap with that may be too wide. The ground state's two gaps alone don't show whether spin–orbit coupling has inverted the bands.", "The ground state's values with spin–orbit coupling are our DFT code's without it, plus the changes that VASP finds in r²SCAN, since our DFT code can't add it with our PAW files that hold 4f electrons in the core.", "The magnetic orders were compared without spin–orbit coupling, which is strong on Ir, and can change which is lowest.", "r²SCAN can choose the wrong magnetic order, or give one to a crystal that really has none."], "caution": "Some of these results are doubtful; see the notes after them.", "values": {"refractive_index_at_long_wavelengths": 2.54, "electronic_permittivity": 6.44, "refractive_index_at_589_nm": 2.44, "refractive_index_at_589_nm_by_polarisation": {"nearly perpendicular to the ab plane": 2.25, "at 9° from a": 2.16, "along b": 2.92}, "birefringence_at_long_wavelengths": 0.212, "birefringence_at_589_nm": 0.763, "abbe_number": null, "onset_of_direct_absorption_at_1_per_μm_eV": 1.61, "onset_above_band_gap_eV": 0.07, "onset_of_direct_absorption_at_10_per_μm_eV": 1.68, "direct_absorption_at_589_nm_per_μm": 17, "efficiency_of_an_ideal_solar_cell_0.5_μm_thick_by_direct_absorption_percent": 26.9}, "structure": {"cell": {"a": 5.4, "b": 5.726, "c": 9.342, "beta": 123.53}, "sites": [["Li", "2a", 0, 0, 0], ["Nd", "4e", 0.2296, 0.0693, 0.7457], ["Ir", "2d", 0.5, 0, 0.5], ["O", "4e", 0.1523, 0.1906, 0.4515], ["O", "4e", 0.2747, 0.7162, 0.4527], ["O", "4e", 0.3421, 0.0261, 0.2514]], "relaxed_in": "r²SCAN", "starting_structure": "a measured one from the Crystallography Open Database"}, "ground_state": {"method": "r²SCAN", "program": "our DFT code", "energy_above_hull_meV_per_atom": 0, "magnetic_order_without_4f_moments": "antiferromagnetic"}, "notes_on_the_results": {"notes": ["Every transition is moved up by 1.22 eV, which makes the least direct gap 1.56 eV, as in HSE06. That is also its band gap, to within 0.02 eV.", "The transition across r²SCAN's least direct gap is forbidden or nearly so: its Kane energy 2|p|²/m is under 0.01 eV. No transition at that point up to 3.0 eV higher has a mean Kane energy of 1 eV.", "Some polarisation reaches 1 per μm at 1.60 eV, and at 1.69 eV all of them do, a spread of 0.09 eV. The first polarisation lies along b and the last at 6° from a, 90° apart.", "Up to 9 eV, the mean ε₂, smoothed, has peaks of 8.5 at 1.8 eV, 2.8 at 2.5 eV, 4.7 at 3.7 eV and 1.1 at 5.7 eV.", "Light of 589 nm lies above the direct gap, so the index there is the real part of a complex one, which we haven't tested and which can change fast with the wavelength. The mean index rises by 0.3281 from 656 to 486 nm, for an Abbe number of 4.3, which doesn't count, since the crystal absorbs at or near those wavelengths.", "Sunlight (AM1.5G) offers 27.4 mA/cm² above the band gap of 1.55 eV, of which a film 500 nm thick on a mirror, with no reflection at its front, absorbs 23.5. With only the radiative loss of a perfect absorber with that gap, a film's efficiency would be 26.9%. That is as uncertain as the absorption near the edge.", "The shift exceeds the gap that it corrects, so the strength of the absorption near the edge is uncertain. Where that absorption is strong, the index is uncertain too, even at long wavelengths. In a magnet one shift for all transitions is crude, and those within an ion's own shell, which colour many such crystals, are missing. If p, d or f levels of Ir form a band edge, spin–orbit coupling mixes them, which can brighten a weak or forbidden transition, though not one that parity forbids, and can shrink the spread between polarisations. The 4f electrons of Nd are held in the core, so every transition from or to them is missing, and the real crystal can absorb light below these onsets.", "HSE06 can hold up moments and open a false gap in a compound of a 4d or 5d metal that is really a metal, as many ruthenates and molybdates are.", "The remaining notes are on the crystal's structure and ground state.", "Without a U, the gap in r²SCAN of a compound with moments on an open d shell can be several times too narrow.", "By the formula's charges, its Ir has four 5d electrons, and in an octahedron spin–orbit coupling usually leaves such an ion with no moment (J = 0). So the real crystal may well have no moments on Ir, and no order of them. In our tests K₂OsBr₆ and Ba₂YIrO₆ kept their moments even with the coupling, though both are really non-magnetic (Warzanowski et al., doi:10.1103/PhysRevB.108.125120, 2023; and Hammerath et al., arXiv:1707.06027, 2017)."]}, "run_times": {"this_property": ["Our DFT code, HSE06 single point with band energies (40 atoms, 16 k-points, bands at 5 k-points, spin-polarised): 16 min on 16 vCPUs (AMD EPYC).", "Our DFT code, r²SCAN single point with independent-particle optics, 2 runs (40 atoms, 96 k-points, spin-polarised): 83 s (1 k-point for the optics, 105 empty bands) and 74 min (169 empty bands) on 16 vCPUs (AMD EPYC).", "Together these used 25 vCPU-hours."]}}